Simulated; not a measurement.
{"series": "Films of Li2PdIn (space group F-43m) with diffuse faces", "what_changes": "the face and the current's direction", "about": "These values are gathered from the members' own records, and the series may have further members that aren't given here. A pair of members is compared in the methods that have both. The methods disagree on it if two put it in opposite orders, each by more than any stated margin, and it's otherwise too close to tell if one is within that margin. Signs are counted likewise. A percentage is null where the mean size is within the margin. Agreement between methods doesn't show that they're right.", "quantities": [{"quantity": "the resistivity at 10 nm and 295 K, in µΩ cm", "methods_and_checks": ["Plane-wave PAW DFT, on perfect crystals, each at its functional's own 0 K lattice. Each film or square line is a flawless single crystal at 295 K, with the bulk's bands, and with walls that are assumed to scatter every electron diffusely. Grain boundaries, liners, surface states and confinement are left out, so the narrowest widths only show that model's limit. It's solved in the relaxation-time approximation, in which each state takes the transport time of the nearest patch of the Fermi surface in the bulk's full Boltzmann solution for scattering by phonons. A mean is over 192 evenly spread orientations, as for long grains in series. This model passed its lab check on elemental metals' films. With diffuse faces the main method differed from 16 measured rises in resistivity of thin single-crystal films, of 6 elemental metals and nearly all from one laboratory, by 39% on average (12 too low), where our limit for passing is 50%, and gave about half of the one magnet's. It differed from 12 less certain values by a factor of 1.5 on average. An earlier study of this model missed a stricter limit on more films. Lines are unchecked. No compound has a firm check. The indices count a conventional cell whose a, b and c are 6.36, 6.36 and 6.36 Å."], "members": [{"member": "(001), with the current along [110]", "r²SCAN": 13.4, "PBEsol": 13.1, "RPBE": 14.9, "r²SCAN with spin–orbit coupling": 13.5}, {"member": "(001), with the current at right angles to [110]", "r²SCAN": 13.4, "PBEsol": 13.1, "RPBE": 14.9, "r²SCAN with spin–orbit coupling": 13.5}, {"member": "(110), with the current along [1-10]", "r²SCAN": 11.5, "PBEsol": 11.3, "RPBE": 13.0, "r²SCAN with spin–orbit coupling": 11.7}, {"member": "(110), with the current at right angles to [1-10]", "r²SCAN": 12.5, "PBEsol": 12.3, "RPBE": 13.9, "r²SCAN with spin–orbit coupling": 12.6}, {"member": "(111), with the current along [10-1]", "r²SCAN": 12.7, "PBEsol": 12.4, "RPBE": 14.2, "r²SCAN with spin–orbit coupling": 12.9}, {"member": "(111), with the current at right angles to [10-1]", "r²SCAN": 12.7, "PBEsol": 12.4, "RPBE": 14.2, "r²SCAN with spin–orbit coupling": 12.9}], "agreement": {"margin": 0.1, "all methods": {"on_each_member's_sign": {"agree": 6, "disagree": 0}, "on_each_pair's_order": {"agree": 11, "disagree": 0, "too_close_to_tell": 4}}, "PBEsol against r²SCAN": {"on_each_member's_sign": {"agree": 6, "disagree": 0}, "on_each_pair's_order": {"agree": 11, "disagree": 0, "too_close_to_tell": 4}, "mean_difference": -0.267, "mean_absolute_difference_as_percent_of_the_mean_size": 2.1, "mean_absolute_difference_in_changes_between_members_as_percent_of_their_mean_size": 6.6}, "RPBE against r²SCAN": {"on_each_member's_sign": {"agree": 6, "disagree": 0}, "on_each_pair's_order": {"agree": 13, "disagree": 0, "too_close_to_tell": 2}, "mean_difference": 1.48, "mean_absolute_difference_as_percent_of_the_mean_size": 11.7, "mean_absolute_difference_in_changes_between_members_as_percent_of_their_mean_size": 4.1}, "r²SCAN with spin–orbit coupling against r²SCAN": {"on_each_member's_sign": {"agree": 6, "disagree": 0}, "on_each_pair's_order": {"agree": 13, "disagree": 0, "too_close_to_tell": 2}, "mean_difference": 0.15, "mean_absolute_difference_as_percent_of_the_mean_size": 1.2, "mean_absolute_difference_in_changes_between_members_as_percent_of_their_mean_size": 7.4}}}]}